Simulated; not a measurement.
{"formula": "Ag3AsSe4", "space_group": "I-42m", "property": "Seebeck coefficient against doping and temperature", "of": {"carriers": "holes"}, "method": {"name": "Boltzmann equation at a constant relaxation time, on HSE06's bands with spin–orbit coupling", "program": "The DFT code and BoltzTraP2 26.3.1", "known_error": "In our tests on five undoped semimetals at 300 K, it had the wrong sign in two, and missed the measured coefficients by 8 to 79 μV/K, while it gave another, Fe₂VAl, a false gap of about 1 eV. In later tests with the DFT code on ScAs and WSi₂, whose bands overlap by over 1 eV, it had the right signs, and missed their small coefficients by up to 7 μV/K. In our tests on 16 doped crystals with gaps under 1 eV in r²SCAN, it missed 66 measured coefficients by 20 μV/K in the median, and nine in ten by under 70. Our tests had bands that were fitted to HSE06's levels at fewer k-points."}, "notes": ["Each mass is that of one parabolic band with as many holes and the same conductivity or Seebeck coefficient. Those are of the holes alone, and count the undoped crystal's own among them.", "The values without an axis are for grains of all orientations side by side.", "While one sign of carrier conducts, the coefficient depends on how the relaxation time changes with energy, and not on its length. The second set of values has scattering in proportion to the density of states, which in doped crystals missed measurements by more, nearly always falling short, and sometimes had the wrong sign.", "Doping only moves the Fermi level in the static crystal's bands, which is crude at 10²¹ per cm³. Phonon drag and polarons are left out, and whether the crystal can be so doped or so heated isn't calculated.", "The remaining notes are on the crystal's structure and ground state.", "r²SCAN+rVV10 puts Cu's and Ag's filled d levels too high, so such a compound's gap is typically 0.6 to 1.1 eV too narrow, and can close."], "caution": "Some of these results are doubtful; see the notes after them.", "structure": {"cell": {"a": 5.969, "c": 11.518}, "sites": [["Ag", "2a", 0, 0, 0], ["Ag", "4d", 0, 0.5, 0.25], ["As", "2b", 0, 0, 0.5], ["Se", "8i", 0.2289, 0.2289, 0.3814]], "relaxed_in": "r²SCAN+rVV10", "starting_structure": "a guess, made by putting other elements into another crystal's structure, and relaxing or resizing it with learned potentials"}, "values": {"net_doping_per_cm3": [1e+18, 1e+19, 1e+20, 1e+21], "seebeck_coefficient_microvolt_per_K": {"300 K": [524, 329, 158, 70], "600 K": [608, 454, 267, 129], "900 K": [-85, 462, 337, 168]}, "seebeck_coefficient_with_scattering_by_density_of_states_microvolt_per_K": {"300 K": [445, 254, 93, 6], "600 K": [-221, 336, 171, 35], "900 K": [-314, -286, 198, 75]}, "seebeck_coefficient_by_axis_microvolt_per_K": {"a": {"300 K": [527, 332, 160, 74], "600 K": [610, 459, 272, 133], "900 K": [-95, 464, 341, 171]}, "c": {"300 K": [519, 324, 154, 63], "600 K": [604, 446, 260, 120], "900 K": [-65, 459, 329, 163]}}, "conductivity_over_relaxation_time_1e18_per_ohm_m_s": {"300 K": [0.036, 0.36, 3.5, 30], "600 K": [0.034, 0.32, 3.2, 27], "900 K": [0.15, 0.3, 2.7, 24]}, "conductivity_over_relaxation_time_by_axis_1e18_per_ohm_m_s": {"a": {"300 K": [0.033, 0.33, 3.3, 29], "600 K": [0.032, 0.31, 3.0, 27], "900 K": [0.15, 0.29, 2.7, 24]}, "c": {"300 K": [0.041, 0.41, 3.9, 32], "600 K": [0.037, 0.35, 3.4, 28], "900 K": [0.15, 0.31, 2.8, 24]}}, "undoped_seebeck_coefficient_microvolt_per_K": {"300 K": -726, "600 K": -342, "900 K": -215}, "undoped_seebeck_coefficient_with_scattering_by_density_of_states_microvolt_per_K": {"300 K": -928, "600 K": -444, "900 K": -281}, "undoped_seebeck_coefficient_by_axis_microvolt_per_K": {"a": {"300 K": -743, "600 K": -348, "900 K": -224}, "c": {"300 K": -692, "600 K": -328, "900 K": -198}}, "undoped_conductivity_over_relaxation_time_1e18_per_ohm_m_s": {"300 K": 2.5e-05, "600 K": 0.018, "900 K": 0.2}, "undoped_conductivity_over_relaxation_time_by_axis_1e18_per_ohm_m_s": {"a": {"300 K": 2.5e-05, "600 K": 0.017, "900 K": 0.2}, "c": {"300 K": 2.6e-05, "600 K": 0.018, "900 K": 0.19}}, "undoped_carriers_of_each_sign_per_cm3": {"300 K": 81000000000000.0, "600 K": 6.9e+16, "900 K": 1.1e+18}, "fermi_level_below_the_valence_band_top_eV": {"300 K": [-0.08, -0.02, 0.06, 0.22], "600 K": [-0.24, -0.12, 0.01, 0.19], "900 K": [-0.39, -0.25, -0.07, 0.15]}, "conductivity_mass_in_electron_masses": {"300 K": [0.78, 0.79, 0.81, 0.94], "600 K": [0.87, 0.87, 0.89, 1.0], "900 K": [1.0, 1.0, 1.0, 1.2]}, "seebeck_mass_in_electron_masses": {"300 K": [1.3, 1.3, 1.4, 2.4], "600 K": [1.7, 1.7, 1.8, 2.5], "900 K": [2.1, 2.1, 2.1, 2.4]}, "highest_power_factor_over_relaxation_time_1e10_W_per_m_K2_s": {"300 K": 15, "600 K": 45, "900 K": 67}, "doping_at_that_power_factor_per_cm3": {"300 K": 1e+21, "600 K": 1e+21, "900 K": 1e+21}, "seebeck_coefficient_at_that_power_factor_microvolt_per_K": {"300 K": 70, "600 K": 129, "900 K": 168}, "with_a_coefficient_of_at_least_100_microvolt_per_K": {"highest_power_factor_over_relaxation_time_1e10_W_per_m_K2_s": {"300 K": 11}, "doping_at_that_power_factor_per_cm3": {"300 K": 3e+20}, "seebeck_coefficient_at_that_power_factor_microvolt_per_K": {"300 K": 101}}, "gap_of_these_bands_eV": 0.56}, "ground_state": {"method": "r²SCAN+rVV10", "program": "dft", "energy_above_hull_meV_per_atom": 58, "magnetic_order": "none"}, "notes_on_the_results": {"notes": ["HSE06's levels were calculated at every k-point. A rough fit to them, from r²SCAN's bands, served only to choose the first of those k-points.", "The bands have a gap of 0.56 eV, against next to no gap or overlap in r²SCAN with spin–orbit coupling. HSE06 was made self-consistent on a thin k-mesh, which can widen a narrow gap by about 0.05 eV.", "Within 0.3 eV of their top, the valence bands have maxima at Γ (one valley, shared by 2 bands), at the zone-boundary point k = (0.5, 0.5, 0) (one valley, 0.26 eV lower) and at Γ (one valley, 0.28 eV lower). Here k is in the reciprocal axes of the conventional cell. Valleys with a barrier of under 15 meV between them count as one. Where two bands cross, the interpolation can make the crossing look like a valley.", "The sums count the calculated bands' states within 1.2 eV of the band edges, with BoltzTraP2's limit on the Fermi function's argument (fd._FD_XMAX) set to 60. For the second set, our script finds the mean squared velocity at each energy in bins of 0.005 meV, on up to eight randomly shifted k-meshes.", "BoltzTraP2 interpolated the bands from 195 k-points that symmetry leaves distinct, and misses further points near the edges by about 2 meV. As a check, the sums were repeated with those further points in the interpolation, with other random shifts. That changes the given tables of Seebeck coefficients and conductivities by 1% or less, with a coefficient's size taken as at least 86 μV/K and at most 500.", "If the real crystal has a gap, even HSE06 may leave it too narrow or closed, since the structure was relaxed without one, which can move the bonds that set it.", "The undoped crystal's own electrons and holes change the coefficient by 10 μV/K or more up to 10¹⁸ per cm³ at 600 K and up to 10¹⁹ at 900 K, and the second set's often at heavier doping and lower temperature too. Those values, of which some even have their sign reversed, hang on the gap, and on giving electrons and holes the same relaxation time.", "The undoped values hang on the gap, and the coefficient above all on the assumption that electrons and holes have the same relaxation time. At 300 and 600 K they hold only for a perfect crystal, since a real one's defects can outnumber so few carriers.", "The highest power factor is sought among the dopings of 10¹⁷ to 10²¹ per cm³ that give the coefficient the carriers' own sign, and leave the Fermi level within 0.5 eV of the gap. At 300, 600 and 900 K it is still rising at one of those limits. At 300 K its coefficient is under 100 μV/K in size, so the carriers' own conduction of heat would leave a poor thermoelectric.", "The remaining notes are on the crystal's structure and ground state.", "Another structure of this formula, one built by analogy with a form of Ag₃PSe₄, in space group Pmn2_1, lies 19 meV per atom below the crystal."]}, "run_times": {"this_property": ["r²SCAN single point, 2 runs (8 atoms): 9 s (75 k-points) and 23 s (432 k-points) on 4 vCPUs (AMD EPYC).", "r²SCAN single point with band energies, 2 runs (8 atoms, 245 k-points): 16 s (bands at 3 k-points) and 36 s (bands at 105 k-points) on 4 vCPUs (AMD EPYC).", "r²SCAN single point with band energies (8 atoms, 245 k-points, bands at 336 k-points): 28 s on 16 vCPUs (AMD EPYC).", "r²SCAN+SOC single point with band energies, 8 runs (8 atoms, 245 k-points): from 16 s (bands at 5 k-points) to 53 s (bands at 94 k-points) on 16 vCPUs (AMD EPYC), summing to 3.9 min.", "Gaussian-process model of a hybrid's correction to the bands, 4 runs: 2 s each on 4 vCPUs (AMD EPYC), summing to 8 s.", "HSE06+SOC single point with band energies, 6 runs (8 atoms, 16 k-points, light settings): from 2.9 min (bands at 12 k-points) to 41 min (bands at 110 k-points) on 16 vCPUs, summing to 77 min.", "BoltzTraP2, band interpolation and Boltzmann transport, 2 runs (8 atoms, 10 bands): 26 s (231 irreducible k-points) and 29 s (195 irreducible k-points) on 4 vCPUs (AMD EPYC).", "BoltzTraP2, band interpolation and search for valleys (8 atoms, 10 bands, 195 irreducible k-points): 14 s on 4 vCPUs (AMD EPYC).", "Together these used 22 vCPU-hours."]}}